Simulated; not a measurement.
{"formula": "Y2Ni4Ge3Sb", "space_group": "P-4m2", "property": "plasma frequency and Fermi velocity", "method": {"name": "r²SCAN", "program": "The DFT code and BoltzTraP2 26.3.1", "known_error": "In our tests on 28 metals, its plasma frequencies missed the measured ones by 13% in the median and were mostly too high, most of all in the magnets Fe and FeSn, at 1.7 and 2.6 times the measured."}, "notes": ["BoltzTraP2 interpolated the bands from 765 irreducible k-points. The sums over the Fermi surface are at 300 K, without spin–orbit coupling. The plasma frequency is Drude's, unscreened. All electrons are taken to have one mean free path λ, which isn't calculated. Correlations that make electrons heavier are left out."], "structure": {"cell": {"a": 4.127, "c": 9.763}, "sites": [["Y", "2g", 0, 0.5, 0.2331], ["Ni", "1a", 0, 0, 0], ["Ni", "1b", 0.5, 0.5, 0], ["Ni", "2g", 0, 0.5, 0.6375], ["Ge", "1c", 0.5, 0.5, 0.5], ["Ge", "2g", 0, 0.5, 0.8765], ["Sb", "1d", 0, 0, 0.5]], "relaxed_in": "r²SCAN", "starting_structure": "a calculated one from the Alexandria database"}, "values": {"plasma_frequency_eV": 4.61, "rms_fermi_velocity_1e5_m_per_s": 5.22, "resistivity_times_mean_free_path_1e-16_ohm_m2": 12.5, "lowest_plasma_frequency_eV": 4.04, "highest_plasma_frequency_eV": 4.88, "resistivity_times_mean_free_path_along_best_axis_1e-16_ohm_m2": 11.0, "resistivity_times_mean_free_path_along_worst_axis_1e-16_ohm_m2": 17.0}, "ground_state": {"method": "r²SCAN", "program": "dft", "energy_above_hull_meV_per_atom": 76, "magnetic_order": "none"}, "notes_on_the_results": {"notes": ["The plasma frequency is 4.88 eV in the ab plane and 4.04 along c, with a root mean square of 4.61. On their own k-mesh, these sums have 0.50 states per eV and atom at the Fermi level.", "The resistivity times λ is 11.0 × 10⁻¹⁶ Ω m² in the ab plane and 17.0 along c, with a harmonic mean of 12.5."]}, "run_times": {"this_property": ["r²SCAN single point with band energies (10 atoms, 256 k-points, bands at 56 k-points): 21 s on 4 vCPUs (AMD EPYC).", "r²SCAN single point with band energies, 6 runs (10 atoms, 256 k-points): from 19 s (bands at 312 k-points) to 33 s (bands at 765 k-points) on 16 vCPUs (AMD EPYC), summing to 2.5 min.", "BoltzTraP2, band interpolation and Boltzmann transport, 4 runs (10 atoms, 6 bands): from 4 s (56 irreducible k-points) to 8 s (765 irreducible k-points) on 4 vCPUs (AMD EPYC), summing to 21 s.", "Together these used 44 vCPU-minutes."]}}